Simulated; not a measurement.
{"formula": "RhSi3P2", "space_group": "P1", "property": "spin–orbit splittings at the band edges", "method": {"name": "r²SCAN with spin–orbit coupling", "program": "dft", "known_error": "In our tests on 11 semiconductors with no atom heavier than tellurium, r²SCAN's split-off energies were typically 5% under the measured ones (in Carrier and Wei, arXiv:cond-mat/0403409), while its gaps are usually too narrow, and its spin splittings have had only one test against measurement (Sakano et al., arXiv:1205.3005)."}, "notes": ["The bands, and so the gap, were made self-consistent with spin–orbit coupling, with no atom moved.", "Coordinates of k are in the reciprocal axes of the conventional cell."], "structure": {"cell": {"a": 5.125, "b": 5.528, "c": 7.534, "alpha": 95.21, "beta": 93.19, "gamma": 109.65}, "sites": [["Rh", "1a", 0, 0, 0], ["Rh", "1a", 0.1243, 0.2476, 0.3936], ["Si", "1a", 0.1931, 0.7245, 0.8249], ["Si", "1a", 0.3357, 0.997, 0.2256], ["Si", "1a", 0.4802, 0.2779, 0.6365], ["Si", "1a", 0.6973, 0.6106, 0.083], ["Si", "1a", 0.778, 0.2464, 0.1697], ["Si", "1a", 0.8144, 0.8725, 0.4949], ["P", "1a", 0.3173, 0.3875, 0.8951], ["P", "1a", 0.4303, 0.6513, 0.3089], ["P", "1a", 0.6288, 0.9687, 0.7512], ["P", "1a", 0.9189, 0.523, 0.5692]], "relaxed_in": "r²SCAN", "starting_structure": "a calculated one from the Alexandria database"}, "values": {"r²SCAN_gap_without_the_coupling_eV": 0.6, "r²SCAN_gap_with_the_coupling_eV": 0.59, "valence_top_at": "near k = (0.35, −0.65, 0.24)", "conduction_bottom_at": "Γ", "valence_spin_splitting_meV": 14, "conduction_spin_splitting_meV": 0, "conduction_spin_splitting_coefficient_α_eV_Å": 0.08}, "ground_state": {"method": "r²SCAN", "program": "dft", "energy_above_hull_meV_per_atom": 75, "magnetic_order": "none"}, "notes_on_the_results": {"notes": ["Without the coupling, neither edge is a threefold level that lies clear of the other bands, so no split-off energy is given.", "Spins at the valence edge: the band's two branches lie 14 meV apart, with their spins along [0 1 1]. The edge is a valley away from the k-points at which time reversal makes them meet, so it has no linear coefficient. Of such points the band comes nearest to the edge at the zone-boundary point k = (0.5, −0.5, 0), 267 meV lower, near which its branches part by 2αk, with α of 0.07 eV Å roughly along [3 1 2] and under 0.05 across it.", "Spins at the conduction edge: the band's two branches lie within 1 meV of each other. Near Γ they part by 2αk, with a linear coefficient α of 0.08 eV Å roughly along [1 1 1] and under 0.05 across it. The spins mix Rashba's pattern with Dresselhaus's. Their component along any one axis makes up at most 88% of their squared length, with each direction of k weighted by its splitting squared. Rashba's pattern makes up 43% of the spins' squared length, with the same weights.", "The remaining notes are on the crystal's structure and ground state.", "At its size, the gap in r²SCAN is typically 20 to 40% too narrow, by our tests, and can be under half the real one."]}, "run_times": {"this_property": ["r²SCAN+SOC single point with band energies (12 atoms, 80 k-points, with a search for the band edges over many further k-points): 52 s on 16 vCPUs (AMD EPYC)."]}}